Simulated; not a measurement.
{"formula": "Y3Ru3Zn8", "space_group": "Immm", "property": "plasma frequency and Fermi velocity", "method": {"name": "r²SCAN", "program": "The DFT code and BoltzTraP2 26.3.1", "known_error": "In our tests on 28 metals, its plasma frequencies missed the measured ones by 13% in the median and were mostly too high, most of all in the magnets Fe and FeSn, at 1.7 and 2.6 times the measured."}, "notes": ["BoltzTraP2 interpolated the bands from 1031 irreducible k-points. The sums over the Fermi surface are at 300 K, without spin–orbit coupling. The plasma frequency is Drude's, unscreened. All electrons are taken to have one mean free path λ, which isn't calculated. Correlations that make electrons heavier are left out."], "values": {"plasma_frequency_eV": 3.07, "rms_fermi_velocity_1e5_m_per_s": 3.68, "resistivity_times_mean_free_path_1e-16_ohm_m2": 20.4, "lowest_plasma_frequency_eV": 2.43, "highest_plasma_frequency_eV": 4.06, "resistivity_times_mean_free_path_along_best_axis_1e-16_ohm_m2": 11.8, "resistivity_times_mean_free_path_along_worst_axis_1e-16_ohm_m2": 32.4}, "structure": {"cell": {"a": 4.254, "b": 8.994, "c": 12.569}, "sites": [["Y", "2a", 0, 0, 0], ["Y", "4i", 0, 0, 0.3026], ["Ru", "2d", 0.5, 0, 0.5], ["Ru", "4h", 0, 0.1744, 0.5], ["Zn", "8l", 0, 0.2806, 0.1301], ["Zn", "8l", 0, 0.3589, 0.3449]], "relaxed_in": "r²SCAN", "starting_structure": "a calculated one from the Alexandria database"}, "ground_state": {"method": "r²SCAN", "program": "dft", "energy_above_hull_meV_per_atom": 23, "magnetic_order": "none"}, "notes_on_the_results": {"notes": ["The plasma frequency is 4.06 eV along a, 2.43 along c and 2.43 along b, with a root mean square of 3.07. On their own k-mesh, these sums have 0.46 states per eV and atom at the Fermi level.", "The resistivity times λ is 11.8 × 10⁻¹⁶ Ω m² along a, 31.7 along b and 32.4 along c, with a harmonic mean of 20.4."]}, "run_times": {"this_property": ["r²SCAN single point with band energies, 7 runs (14 atoms, 288 k-points): from 11 s (bands at 64 k-points) to 56 s (bands at 1,031 k-points) on 16 vCPUs (AMD EPYC), summing to 3.6 min.", "BoltzTraP2, band interpolation and Boltzmann transport, 4 runs (14 atoms, 8 bands): from 3 s (64 irreducible k-points) to 8 s (1,031 irreducible k-points) on 4 vCPUs (AMD EPYC), summing to 18 s.", "Together these used 59 vCPU-minutes."]}}